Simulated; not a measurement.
{"formula": "C3H5BrN2O", "space_group": "P2_1/c", "property": "band gap under pressure", "method": {"name": "r²SCAN+rVV10, from cells of slightly less and more volume with the shape and atoms relaxed, at 0 K", "program": "dft", "known_error": "In our tests of r²SCAN on nine mostly stiff crystals without moments, the gap's dE/d ln V was on average 1.0 eV from the measured one and its dE/dP 7 meV per GPa, though a soft crystal's error per GPa can be many times that."}, "notes": ["Its molecules, chains or layers are only weakly bound to one another, so the modulus, and any slope per GPa, is rough.", "The remaining notes are on the crystal's structure and ground state.", "In a crystal of molecules, the gap in r²SCAN+rVV10 was typically 35 to 45% narrower than by G₀W₀ in our tests."], "caution": "Some of these results are doubtful; see the notes after them.", "structure": {"cell": {"a": 4.311, "b": 10.911, "c": 11.714, "beta": 107.92}, "sites": [["C", "4e", 0.1081, 0.077, 0.2088], ["C", "4e", 0.2044, 0.5496, 0.8653], ["C", "4e", 0.352, 0.5955, 0.7869], ["H", "4e", 0.0181, 0.1988, 0.4008], ["H", "4e", 0.0097, 0.1512, 0.1476], ["H", "4e", 0.1941, 0.5813, 0.9512], ["H", "4e", 0.364, 0.529, 0.6183], ["H", "4e", 0.4911, 0.678, 0.7904], ["O", "4e", 0.1323, 0.6295, 0.1401], ["N", "4e", 0.0553, 0.0568, 0.3135], ["N", "4e", 0.2907, 0.5155, 0.6927], ["Br", "4e", 0.3947, 0.1815, 0.9778]], "relaxed_in": "r²SCAN+rVV10", "starting_structure": "a measured one from the Crystallography Open Database"}, "values": {"gap_slope_with_pressure_meV_per_GPa": -33.6, "gap_slope_with_log_volume_eV": 0.5, "least_direct_gap_slope_with_log_volume_eV": 0.04, "hydrostatic_bulk_modulus_GPa": 14.9}, "ground_state": {"method": "r²SCAN+rVV10", "program": "dft", "energy_above_hull_meV_per_atom": 344, "band_gap_eV": 4.23, "magnetic_order": "none"}, "notes_on_the_results": {"notes": ["With 2% less and more volume (steps of 0.02 in ln V), and the shape and atoms relaxed, the pressure changes by +0.32 and −0.28 GPa, which is a bulk modulus of 14.9 GPa. Each 1% of volume changes a by 0.58%, b by 0.39% and c by 0.07%, and the angles too.", "The r²SCAN+rVV10 gap changes by −11 meV when squeezed and by +9 meV when stretched, so dE/d ln V is 0.50 eV and dE/dP is −33.6 meV per GPa.", "The least direct gap changes by −1 meV when squeezed and by 0 meV when stretched, so its dE/d ln V is 0.04 eV and its dE/dP is −2.9 meV per GPa.", "A slope of under 1 eV in the volume is within the method's error, so even its sign is unsure."]}, "run_times": {"this_property": ["r²SCAN+rVV10 relaxation in a fixed cell, 9 runs (48 atoms, 84 k-points): from 21 s (1 step) to 68 s (7 steps) on 16 vCPUs (Intel Xeon), summing to 6.5 min.", "r²SCAN+rVV10 single point with band energies, 3 runs (48 atoms, 20 k-points, bands at 28 k-points): 9 to 13 s each on 16 vCPUs (Intel Xeon), summing to 34 s.", "Together these used 1.9 vCPU-hours."]}}